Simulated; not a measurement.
{"formula": "RbK2HgF6", "space_group": "P2_1/c", "property": "relaxed structure and formation energy", "method": {"name": "r²SCAN", "program": "dft", "known_error": "On oxides and halides in our tests, it missed measured formation enthalpies by 0.07 eV per atom and volumes by 1% on average. Its competing phases and elements may have used any of our builds. Put on one zero, their energies agreed within 0.13 meV per atom in nine of ten, but about one magnetic run in fifty ended in another state."}, "notes": ["A learned potential took the relaxation's first steps, and DFT finished it. No distortion of lower symmetry was looked for, except any that an order of spins or orbitals brings, so the crystal may be unstable against one.", "The values with spin–orbit coupling rest on a further run, with no atom moved and the spins started along c. All the others leave it out.", "The hull is built from a list of measured and predicted phases of these elements, in the same method. Most of those were relaxed by a learned potential and then loosely by DFT, which in a few left the potential's cell as it was.", "A label such as F1 counts that element's sites, in the structure's order.", "The formation energy is relative to bcc Rb, bcc K, solid Hg and F₂ molecules.", "Our list of phases has no other structure of this formula, so none was compared.", "Its gap is called direct or indirect in the zone of the magnetic cell, which is twice as large as the crystal's primitive cell and folds its bands.", "r²SCAN can choose the wrong magnetic order, or give one to a crystal that really has none."], "caution": "Some of these results are doubtful; see the notes after them.", "values": {"formation_energy_eV_per_atom": -2.322, "energy_above_hull_meV_per_atom": 14, "cohesive_energy_eV_per_atom": 3.14, "band_gap_eV": 0.45, "gap_is_direct": true, "least_direct_gap_eV": 0.45, "density_g_per_cm3": 4.13, "volume_Å3_per_atom": 19.22, "magnetic_order": "antiferromagnetic", "kind_of_order_is_decided_in_this_method": false, "net_moment_μB_per_formula_unit": 0.0, "formation_energy_with_spin_orbit_eV_per_atom": -2.327, "band_gap_with_spin_orbit_eV": 0.47, "dimensions_of_bonding": 3, "is_polar": false, "nearest_neighbours_Å": {"Hg–F": 2.1, "K–F": 2.57, "Rb–F": 2.71}, "neighbours": {"Rb": "6 F (2 at 2.71, 2 at 2.73 and 2 at 2.83 Å) [RbF₆ octahedron, angles 74 to 106°]", "K": "7 F at 2.57 to 3.21 Å", "Hg": "6 F (4 at 2.10 and 2 at 2.37 Å)", "F1": "1 Hg at 2.10 Å, 1 Rb at 2.71 Å and 3 K (1 at 2.71, 1 at 2.87 and 1 at 3.21 Å)", "F2": "1 Hg at 2.37 Å, 2 K at 2.57 and 2.65 Å and 1 Rb at 2.73 Å", "F3": "1 Hg at 2.10 Å, 2 K at 2.68 and 2.69 Å and 1 Rb at 2.83 Å"}, "shortest_distances_of_other_pairs_Å": {"Rb–K": 3.69, "K–Hg": 3.78}, "lowest_mixture_of_other_formulas": [{"formula": "Rb2KHgF6", "space_group": "P2_1/c", "share_of_atoms": 0.5, "formation_energy_eV_per_atom": -2.335, "structure_is_from": "Alexandria"}, {"formula": "K2HgF5", "space_group": "C2/c", "share_of_atoms": 0.4, "formation_energy_eV_per_atom": -2.191, "structure_is_by_analogy": true}, {"formula": "KF", "space_group": "Fm-3m", "share_of_atoms": 0.1, "formation_energy_eV_per_atom": -2.929, "structure_is_from": "the Materials Project"}], "energy_above_that_mixture_meV_per_atom": 14}, "structure": {"cell": {"a": 6.36, "b": 6.805, "c": 10.632, "beta": 123.36}, "sites": [["Rb", "2a", 0, 0, 0], ["K", "4e", 0.2083, 0.0512, 0.7339], ["Hg", "2d", 0.5, 0, 0.5], ["F", "4e", 0.1967, 0.1641, 0.4703], ["F", "4e", 0.2099, 0.7371, 0.3906], ["F", "4e", 0.4212, 0.0924, 0.2898]], "relaxed_in": "r²SCAN", "before_relaxation": {"source": "a calculated one from the Alexandria database", "space_group": "P2_1/c", "cell": {"a": 6.446, "b": 6.856, "c": 11.089, "beta": 123.96}, "sites": [["Rb", "2a", 0, 0, 0], ["K", "4e", 0.2179, 0.0488, 0.7335], ["Hg", "2d", 0.5, 0, 0.5], ["F", "4e", 0.1794, 0.1644, 0.4642], ["F", "4e", 0.2347, 0.7372, 0.4034], ["F", "4e", 0.4087, 0.0888, 0.283]]}}, "notes_on_the_results": {"notes": ["The lowest orders that were compared lie within 1 meV per magnetic atom of each other, so in this method the crystal would order only below about 10 K, if at all, unless other pairs of spins couple more strongly.", "The magnetic order is undecided, since the lowest states are too close to rank with confidence.", "The gap depends on the order: in r²SCAN and on the same k-points, another state, with a net moment of 1.0 μB per formula unit, has a gap that is 0.11 eV narrower.", "In r²SCAN, a gap as narrow as this crystal's is often half the real one, or less."]}, "run_times": {"relaxation_and_ground_state": ["The learned potential PET-MAD, first guess at the structure, which DFT may not use (20 atoms): 13 s on 4 vCPUs (AMD EPYC).", "r²SCAN single point, 2 runs (20 atoms): 24 s (60 k-points, light settings) and 29 s (24 k-points, spin-polarised) on 4 vCPUs (Intel Xeon).", "r²SCAN single point, 14 runs (spin-polarised): from 7 s (20 atoms, 60 k-points, light settings) to 41 s (40 atoms, 32 k-points, light settings) on 16 vCPUs, summing to 5.7 min.", "r²SCAN relaxation (20 atoms, 96 k-points, spin-polarised, 11 steps): 64 s on 16 vCPUs (Intel Xeon).", "r²SCAN single point with band energies, 3 runs (40 atoms, spin-polarised): from 55 s (18 k-points, bands at 14 k-points) to 2.5 min (54 k-points, bands at 85 k-points) on 16 vCPUs (Intel Xeon), summing to 5.3 min.", "r²SCAN+SOC single point with band energies (40 atoms, 18 k-points, bands at 14 k-points): 2.5 min on 16 vCPUs (Intel Xeon).", "Together these used 4.0 vCPU-hours."]}}